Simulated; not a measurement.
{"formula": "LiPu4F10", "space_group": "P-1", "property": "orbital make-up of the electronic states", "method": {"name": "r²SCAN+U (U = 1 eV on Pu), with Löwdin's projections of the states", "program": "dft", "known_error": "We haven't tested it with a U on an f shell, and without a U another choice of orbitals often changes a share by 10 to 60% of itself, and typically moves a centre by 0.1 eV, or by 0.3 for an early metal's d and 0.7 for a metal's p."}, "notes": ["The DFT code projects the states on free atoms' orbitals, made orthogonal by Löwdin's method, and our own script averages over energy, so counts and shares are approximate.", "A shell's centre is the mean energy of the middle 80% of its filled states, over all its element's atoms, and its marks are the means around their 10% and 90% points. Its count includes its share of the bonds, so a formally empty shell has one too.", "What a shell has below the lowest energy that is counted, as in the 2s bands of N, O and F, is left out, so its count can be short.", "Energies are from the Fermi level, and states are counted down to −12 eV. A shell may have gaps between its marks, so its centre is a mean and needn't be a level. Weight in a distant band can pull a mark far out, and the centre too.", "The U lowers the filled states of the shell that it acts on and raises the empty ones, so these figures depend on its size.", "In reality the 5f states of Pu are much changed by spin–orbit coupling and by correlation, which are left out, so their figures are only a rough guide.", "Densities of states are of both spins, and are converged to about 5%, except beside narrow peaks and in dips. Those at the Fermi level are averaged over about 0.1 eV, so beside a steep edge they take in its tail.", "The rest of the states lies in shells that aren't named, such as most elements' outer s, or in no orbital, as between the atoms. Most metals' empty p shells aren't projected on, so their neighbours' counts and shares take in part of that weight.", "The d shell of Pu is wide enough to take in part of the neighbours' states, so its weight in the filled states and at the Fermi level can be too high.", "The remaining notes are on the crystal's structure and ground state.", "The ground state's moments on plutonium are the spins alone, without the orbital moments that spin–orbit coupling brings. The real moments on plutonium, and their order, may be quite different, and in many such metals they vanish.", "r²SCAN+U can choose the wrong magnetic order, or give one to a crystal that really has none."], "caution": "The crystal's structure or ground state is in some doubt; see the notes after the results.", "structure": {"cell": {"a": 5.738, "b": 9.071, "c": 9.148, "alpha": 89.63, "beta": 88.39, "gamma": 89.02}, "sites": [["Li", "2i", 0.1945, 0.227, 0.2027], ["Pu", "2i", 0.2412, 0.8569, 0.4562], ["Pu", "2i", 0.2463, 0.4557, 0.6472], ["Pu", "2i", 0.2527, 0.6454, 0.0472], ["Pu", "2i", 0.262, 0.0432, 0.8525], ["F", "2i", 0.0024, 0.2486, 0.7499], ["F", "2i", 0.0018, 0.3506, 0.4572], ["F", "2i", 0.003, 0.8484, 0.9509], ["F", "2i", 0.0111, 0.0609, 0.3339], ["F", "2i", 0.0145, 0.435, 0.1519], ["F", "2i", 0.4712, 0.1601, 0.0615], ["F", "2i", 0.4852, 0.6481, 0.5361], ["F", "2i", 0.4879, 0.5424, 0.8472], ["F", "2i", 0.4941, 0.9523, 0.6453], ["F", "2i", 0.495, 0.7514, 0.2475]], "relaxed_in": "r²SCAN+U (U = 1 eV on Pu)", "starting_structure": "a calculated one from the Alexandria database"}, "values": {"filled_shells": {"Pu 6d": {"electrons_per_atom": 0.8, "centre_eV": -8.54, "lower_mark_eV": -9.2, "upper_mark_eV": -5.2}, "Pu 5f": {"electrons_per_atom": 5.8, "centre_eV": -1.03, "lower_mark_eV": -2.0, "upper_mark_eV": -0.3}, "F 2p": {"electrons_per_atom": 5.5, "centre_eV": -8.1, "lower_mark_eV": -9.0, "upper_mark_eV": -7.4}}, "states_at_the_fermi_level_per_eV_per_atom": 0.75, "mean_states_per_eV_per_atom_in_ranges_from_the_fermi_level": {"−1.5 to 0 eV": 0.93, "−0.3 to 0 eV": 0.58, "0 to 0.3 eV": 0.26, "0 to 1.5 eV": 0.28}, "shares_at_the_fermi_level_percent": {"Pu 5f": 95, "F 2p": 2, "Pu 6d": 1, "the rest": 2}, "states_at_the_fermi_level_per_eV_per_atom_of_its_element": {"Pu 6d": 0.037, "Pu 5f": 2.65, "F 2p": 0.022}}, "ground_state": {"method": "r²SCAN+U", "program": "dft", "energy_above_hull_meV_per_atom": 109, "magnetic_order": "ferromagnetic"}, "notes_on_the_results": {"notes": ["Within 1.5 eV of the Fermi level the density of states, per eV and atom and averaged over about 0.1 eV, is highest (1.78) at −1.30 eV. It stays above half of that from −1.58 to −1.12 eV, which reaches beyond those 1.5 eV. Within 1.5 eV of the Fermi level it is lowest (0.034) at +0.30 eV.", "The remaining notes are on the crystal's structure and ground state.", "The crystal's relaxation began in space group I4/m with 15 atoms in the primitive cell, and didn't keep that symmetry.", "The lowest calculated mixture of competing phases rests on the fitted energy of Pu, with which that metal's compounds can be off by 1 eV for each of its atoms. Alloys and other metal-rich compounds of Pu are left out in r²SCAN+U, and one of them might lower the mixture.", "The electrons with a U may settle in several states, and this is the lowest that a search found in this cell. An order of f orbitals can distort a crystal far more here than it really does.", "The crystal comes out as a metal with its U, which suits insulators: a U favours moments, and an order of charges or orbitals that would open a gap can be missed."]}, "run_times": {"this_property": ["r²SCAN+U single point with density of states (30 atoms, 96 k-points, 672-point k-mesh for the density of states, spin-polarised): 14 min on 16 vCPUs (Intel Xeon)."]}}